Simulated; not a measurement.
{"formula": "ScTi2PtN", "space_group": "I4/mcm", "property": "electric field gradients and quadrupole couplings", "method": {"name": "r²SCAN", "program": "dft", "known_error": "In our tests on 74 crystals, 83 quadrupole couplings of various elements lay typically 10% from the measured ones, and within 25% four times in five, though small ones can be far off."}, "notes": ["The gradients are for atoms at rest. Vzz is the tensor's principal value of largest size. A coupling is the size of eQVzz/h, for the isotope's tabulated quadrupole moment Q (Stone, IAEA, INDC(NDS)-0833, 2021).", "Spin–orbit coupling is left out, which can move the gradients at and beside Pt. In our tests it moved some heavy elements' by next to nothing, and Bi's in Bi₂Se₃ by over half."], "caution": "Some of these results are doubtful; see the notes after them.", "values": {"sites": {"Sc": {"Vzz_1e21_V_per_m2": -4.54, "asymmetry": 0.0, "Vzz_axis": "along c (towards a neighbouring N)", "isotope": "45Sc", "quadrupole_coupling_size_MHz": 24.2, "highest_NQR_line_MHz": 5.18}, "Ti": {"Vzz_1e21_V_per_m2": -5.66, "asymmetry": 0.92, "isotope": "49Ti", "quadrupole_coupling_size_MHz": 33.8, "highest_NQR_line_MHz": 6.59}, "Pt": {"Vzz_1e21_V_per_m2": null}, "N": {"Vzz_1e21_V_per_m2": 0.11, "asymmetry": 0.0, "isotope": "14N", "quadrupole_coupling_size_MHz": 0.057, "highest_NQR_line_MHz": 0.042}}}, "structure": {"cell": {"a": 5.729, "c": 8.799}, "sites": [["Sc", "4a", 0, 0, 0.25], ["Ti", "8h", 0.1878, 0.6878, 0], ["Pt", "4b", 0, 0.5, 0.25], ["N", "4c", 0, 0, 0]], "relaxed_in": "r²SCAN", "starting_structure": "a calculated one, made by putting other elements into a structure from the Materials Project or the Crystallography Open Database and relaxing it with the learned potential PET-OMat"}, "ground_state": {"method": "r²SCAN", "program": "dft", "energy_above_hull_meV_per_atom": 0, "magnetic_order": "none"}, "notes_on_the_results": {"notes": ["In 10²¹ V/m², Vzz comes out as −14.1 (asymmetry 0.00) at Pt. That isn't given as a value, since it's what is left of large parts that cancel, on which our codes have disagreed.", "At Ti and N, a coarser mesh of k-points may change the gradient by up to a quarter, or by 0.04 × 10²¹ V/m² where it is small.", "Where the asymmetry is near 1, Vzz's sign and axis say little."]}, "run_times": {"this_property": ["r²SCAN single point with electric field gradients (10 atoms, 14×14×14 k-mesh): 14 s on 16 vCPUs (AMD EPYC).", "r²SCAN single point with electric field gradients (10 atoms, 11×11×11 k-mesh): 24 s on 4 vCPUs (AMD EPYC).", "Together these used 5.3 vCPU-minutes."]}}